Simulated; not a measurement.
{"formula": "LaPtZnGe2", "space_group": "I-4m2", "property": "orbital make-up of the electronic states", "method": {"name": "r²SCAN, with Löwdin's projections of the states", "program": "our DFT code", "known_error": "In our tests on 61 crystals, our DFT code and VASP agreed within 0.05 eV on a centre and 1 point on a share nine times in ten, but another choice of orbitals often changes a share by 10 to 60% of itself, and typically moves a centre by 0.1 eV, or by 0.3 for an early metal's d and 0.7 for a metal's p."}, "notes": ["Our DFT code projects the states on free atoms' orbitals, made orthogonal by Löwdin's method, and our own script averages over energy, so counts and shares are approximate.", "A shell's centre is the mean energy of the middle 80% of its filled states, over all its element's atoms, and its marks are the means around their 10% and 90% points. Its count includes its share of the bonds, so a formally empty shell has one too.", "In our tests against measurement (in arXiv:1505.05245 and arXiv:2007.11150), r²SCAN put the d states of Zn and Cd 1.6 to 3.2 eV too high.", "Energies are from the Fermi level, and states are counted down to −12 eV, or −17 for La 5d, Zn 3d, Ge 4s and Ge 4p. A shell may have gaps between its marks, so its centre is a mean and needn't be a level. Weight in a distant band can pull a mark far out, and the centre too.", "Densities of states are of both spins, and are converged to about 5%, except beside narrow peaks and in dips. Those at the Fermi level are averaged over about 0.1 eV, so beside a steep edge they take in its tail.", "The rest of the states lies in shells that aren't named, such as most elements' outer s, or in no orbital, as between the atoms. Most metals' empty p shells aren't projected on, so their neighbours' counts and shares take in part of that weight.", "The d shell of La is wide enough to take in part of the neighbours' states, so its weight in the filled states and at the Fermi level can be too high.", "The f shell of La is empty in the free atom, so its count is mixed in from other states, and its weight in the filled states and at the Fermi level depends much on the projection.", "These states are calculated without spin–orbit coupling, which would split Pt 5d."], "caution": "The crystal's structure or ground state is in some doubt; see the notes after the results.", "values": {"filled_shells": {"La 5d": {"electrons_per_atom": 2.3, "centre_eV": -2.75, "lower_mark_eV": -8.5, "upper_mark_eV": -0.5}, "La 4f": {"electrons_per_atom": 0.2, "centre_eV": -2.03, "lower_mark_eV": -5.9, "upper_mark_eV": -0.3}, "Pt 5d": {"electrons_per_atom": 9.0, "centre_eV": -3.64, "lower_mark_eV": -5.3, "upper_mark_eV": -1.6}, "Zn 3d": {"electrons_per_atom": 9.9, "centre_eV": -7.86, "lower_mark_eV": -8.1, "upper_mark_eV": -7.5}, "Ge 4s": {"electrons_per_atom": 1.4, "centre_eV": -9.27, "lower_mark_eV": -11.0, "upper_mark_eV": -3.2}, "Ge 4p": {"electrons_per_atom": 3.1, "centre_eV": -3.56, "lower_mark_eV": -7.0, "upper_mark_eV": -1.0}}, "states_at_the_fermi_level_per_eV_per_atom": 0.24, "mean_states_per_eV_per_atom_in_ranges_from_the_fermi_level": {"−1.5 to 0 eV": 0.46, "−0.3 to 0 eV": 0.26, "0 to 0.3 eV": 0.21, "0 to 1.5 eV": 0.35}, "shares_at_the_fermi_level_percent": {"La 5d": 32, "Ge 4p": 32, "Pt 5d": 16, "La 4f": 6, "Ge 4s": 4, "Zn 3d": 1, "the rest": 9}, "states_at_the_fermi_level_per_eV_per_atom_of_its_element": {"La 5d": 0.39, "La 4f": 0.069, "Pt 5d": 0.19, "Zn 3d": 0.009, "Ge 4s": 0.023, "Ge 4p": 0.19}}, "structure": {"cell": {"a": 4.264, "c": 10.614}, "sites": [["La", "2a", 0, 0, 0], ["Pt", "2c", 0, 0.5, 0.25], ["Zn", "2d", 0, 0.5, 0.75], ["Ge", "4e", 0, 0, 0.3806]], "relaxed_in": "r²SCAN", "starting_structure": "a guess, made by putting other elements into a known structure and scaling its cell"}, "ground_state": {"method": "r²SCAN", "program": "our DFT code", "energy_above_hull_meV_per_atom": 38, "magnetic_order": "none"}, "notes_on_the_results": {"notes": ["Within 1.5 eV of the Fermi level the density of states, per eV and atom and averaged over about 0.1 eV, is highest (0.70) at −1.35 eV. It stays above half of that from −2.63 to −0.53 eV, which reaches beyond those 1.5 eV. Within 1.5 eV of the Fermi level it is lowest (0.16) at +0.40 eV.", "The remaining notes are on the crystal's structure and ground state.", "The crystal lies 38 meV per atom above another structure of this formula, one built by analogy with a form of LaPtAuGe₂, in space group P4/nmm."]}, "run_times": {"this_property": ["Our DFT code, r²SCAN single point with density of states (5 atoms, 9×9×9 k-mesh, 17×17×17 k-mesh for the density of states): 69 s on 4 vCPUs (Intel Xeon)."]}}